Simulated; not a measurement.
{"formula": "La2Pd3AgGa4", "space_group": "P-4m2", "property": "Bader charges", "method": {"name": "r²SCAN, with Bader's analysis of the density", "program": "our DFT code", "known_error": "In our tests on over 100 crystals, our DFT code's and VASP's mean charges of an element differed by 0.01 e in the median, and by about 0.3 e at most, in perchlorates, where our DFT code's match a calculation with all the electrons."}, "notes": ["Sites are numbered by element in the order of the structure's list, and are given only where an element's atoms differ by 0.05 e or more.", "A Bader charge is not an oxidation state: in a salt it's usually smaller, and in an alloy it also counts how the atoms share the space.", "Our own script averages the atoms' charges, and gives any maximum of the density on a bond between two like atoms of a non-metal or metalloid to those atoms.", "Electrons between the atoms, as in an electride, count as an atom's unless the density has a maximum there."], "values": {"mean_charges_e": {"La": 1.6, "Pd": -1.0, "Ag": -0.53, "Ga": 0.09}, "charges_of_unlike_sites_e": {"Pd1": -0.82, "Pd2": -1.1, "Ga1": 0.12, "Ga2": 0.12, "Ga3": 0.05}, "mean_basin_volumes_Å3": {"La": 22.4, "Pd": 22.4, "Ag": 20.8, "Ga": 16.7}}, "structure": {"cell": {"a": 4.418, "c": 10.232}, "sites": [["La", "2g", 0, 0.5, 0.2554], ["Pd", "1a", 0, 0, 0], ["Pd", "2g", 0, 0.5, 0.6258], ["Ag", "1b", 0.5, 0.5, 0], ["Ga", "1c", 0.5, 0.5, 0.5], ["Ga", "1d", 0, 0, 0.5], ["Ga", "2g", 0, 0.5, 0.869]], "relaxed_in": "r²SCAN", "starting_structure": "a calculated one from the Alexandria database"}, "ground_state": {"method": "r²SCAN", "program": "our DFT code", "energy_above_hull_meV_per_atom": 24, "magnetic_order": "none"}, "run_times": {"this_property": ["Our DFT code, r²SCAN single point with Bader charges (10 atoms, 432 k-points): 48 s on 4 vCPUs (AMD EPYC)."]}}